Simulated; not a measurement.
{"defect": "a vacancy of N", "place": "4.4 Å inside the electrode from interface 1", "stack": "monoclinic HfO₂(010) between TiN(001) electrodes with 7.5 more O per nm²", "series": ["A vacancy of N, in a stack of monoclinic HfO₂(010) between TiN(001) electrodes with 7.5 more O per nm², by its depth"], "model": "The clean cell has 304 atoms and an area of 107 Å², with sides of 10.6 and 10.7 Å. It repeats the electrode and the oxide with no vacuum, so it's a shorted capacitor with two interfaces, whose outer planes of metal are 21.9 Å apart. The electrode is 5 atomic planes of rock-salt TiN(001). It's strained by +2.5% and −3.0% in the plane, to fit the oxide, which has r²SCAN's lattice. The oxide has 8 O atoms beyond its formula for each interface. From interface 1 to 2, its planes of 8 cations have 16, 16, 16, 16, 16, 16, 16 and 16 O atoms before, between and after them. The learned potential PET-MAD annealed its faces from 2200 K, with springs that kept the electrode whole and the layers from mixing. r²SCAN took the lowest of 3 such stacks, tried 14 local disturbances on it (none of the last round lowered it by over 0.06 eV), and relaxed its atoms and period. It is one model, and a real interface has many structures.", "method": "Plane-wave PAW DFT, with waves that fade out about a cutoff of 510 eV and end at 561, a shifted 2×2×1 k-mesh and 0.2 eV of Gaussian smearing, extrapolated to none. The meta-GGA r²SCAN relaxed all the atoms. The screened hybrid HSE06, the meta-GGA LAK and the GGA PBEsol are single points on its structures. Each functional's last run had a search for lower electronic states, and a free spin unless a note says otherwise. A hybrid gives the oxide the widest gap of these, and is the least suited to the metal. The learned potential PET-MAD relaxed 16 starts at this site. r²SCAN relaxed 1 of the resulting forms. Before r²SCAN's lowest form was chosen, another learned potential relaxed 64 distortions of the best so far, which gave no new form to try. The lattice is the clean stack's. Every formation energy includes r²SCAN's step to a 4×4×1 mesh, which is +0.22 eV. The oxide's band edges are its bulk's in the same functional, lined up by the potential at its inner atoms. The cell is neutral, so any charge on the defect comes from the electrodes, whose Fermi level sets it. Every value is for this cell's 9.4 × 10¹³ defects per cm², with no correction to a lone defect. Inside the oxide that density favours smaller charges, lowers a positive defect's levels and raises a negative one's. No value has vibrations or temperature.", "known_errors": "Against 10 measured barriers for electrons, in stacks with stoichiometric interfaces, HSE06 was 1.34 eV off on average (42% of their size), mostly too low. That failed our check, as it did no better between like cases than predicting no change. Against 8 measured barriers for electrons, in stacks with oxidised interfaces, HSE06 was 0.80 eV off on average (25% of their size), mostly too low. That failed our check, as it did no better between like cases than predicting no change. A defect's shift of the barrier had the measured sign in 9 of 9 cases in HSE06, as a median over sites, though 7 of those medians were under 0.1 eV. No formation energy or size of a shift was checked. Where this model's barriers differ from a real gate's, a defect inside the oxide can take another charge there, and its energy differs by about its charge times that. In r²SCAN, doubling the cell's area (at one k-point) lowered the formation energies of charged defects inside the oxide by 0.07 to 0.21 eV in HfO₂ (four cases, averaging 3.5% of their mean size) and by 0.4 to 0.5 eV in SiO₂ (three, 23%). It moved two in amorphous Al₂O₃ by −0.1 and +0.7 eV, the second of which had rebuilt the small cell's glass, and two at an interface by up to 0.06 eV. A harder search, from other random starts, agreed within 0.02 eV in 22 of 23 sampled cases, and lowered one O vacancy in a glass by 1.4 eV (23%). Both used only PET-MAD. Further starts from another learned potential lowered 5 of 50 cases by over 0.1 eV, by a median of 0.4 eV (19%) and up to 4.8, and the method says whether this case had those. No search annealed, so a lower form can still be missed, above all in a glass.", "notes": ["In LAK the program warned that some Bader basins are unstable, as they can be in a metal, so those atoms' charges are less sure."], "conventions": "A formation energy exchanges atoms with N₂ molecules. Edges and peaks count from the Fermi level, and the near atoms' places from the defect, with z rising through the oxide from interface 1 to 2. The barrier runs from the Fermi level to the oxide's conduction edge. The bands' shift fades towards a far electrode because the two are shorted. The barrier's shift follows that of the bands back to the nearer interface, and a positive one raises the electrode's effective work function.", "the_site_in_the_clean_stack_in_r²SCAN": [{"atom": "N52", "bonds_angstrom": ["Ti 2.06", "Ti 2.06", "Ti 2.10", "Ti 2.11", "Ti 2.32", "Ti 2.39"], "bader_charge": -1.76}], "formation_energy_eV": {"HSE06": 2.74, "LAK": 3.03, "r²SCAN": 3.08, "PBEsol": 2.78}, "electron_barrier_of_the_clean_interface_eV": {"HSE06": 2.23, "LAK": 2.04, "r²SCAN": 1.93, "PBEsol": 1.67}, "shift_of_that_barrier_eV": {"HSE06": -0.02, "LAK": -0.01, "r²SCAN": -0.01, "PBEsol": -0.01}, "agreement_of_the_functionals": {"formation_energy": "the same sign in all, with a spread of 0.34 eV, or 12% of its mean size", "shift_of_the_barrier": "within 0.02 eV of zero in all, with a spread of 0.01 eV"}, "relaxed_structure": {"r²SCAN": {"bonds_angstrom": {"Ti56": {"N50": 2.02, "N49": 2.1, "N26": 2.11, "N53": 2.12, "N74": 2.14}, "Ti63": {"N58": 1.99, "N31": 2.06, "N59": 2.09, "N51": 2.12, "N79": 2.15}, "Ti55": {"N61": 2.01, "N73": 2.06, "N51": 2.08, "N49": 2.08, "N25": 2.11}, "Ti64": {"N60": 2.0, "N59": 2.04, "N80": 2.08, "N53": 2.1, "N32": 2.17}, "Ti85": {"N100": 1.87, "N79": 2.05, "N80": 2.12, "N74": 2.12, "N73": 2.14}, "Ti37": {"N4": 1.9, "N26": 2.08, "N31": 2.09, "N32": 2.11, "N25": 2.12}}, "distances_across_the_vacancy_angstrom": {"Ti63–Ti64": {"now": 3.01, "clean": 2.86}, "Ti56–Ti55": {"now": 3.04, "clean": 2.88}, "Ti63–Ti55": {"now": 3.24, "clean": 3.01}, "Ti56–Ti64": {"now": 3.25, "clean": 3.04}, "Ti63–Ti85": {"now": 3.24, "clean": 3.1}, "Ti56–Ti85": {"now": 3.26, "clean": 3.11}}, "largest_move_of_a_host_atom_angstrom": {"within 5 Å": 0.15, "beyond": 0.05}, "near_atoms_angstrom": {"Ti63": [2.14, -0.46, -0.02], "Ti56": [-2.14, 0.46, 0.02], "Ti64": [-0.31, -2.23, -0.01], "Ti55": [0.33, 2.23, -0.01], "Ti85": [0.03, -0.02, 2.4], "Ti37": [-0.01, 0.02, -2.46], "N51": [2.32, 1.65, -0.03], "N53": [-2.32, -1.66, -0.01], "N31": [2.0, -0.4, -2.08], "N73": [0.32, 2.07, 2.05], "N26": [-2.02, 0.4, -2.08], "N80": [-0.3, -2.09, 2.06], "N79": [2.02, -0.44, 2.13], "N25": [0.31, 2.08, -2.11], "N74": [-2.03, 0.41, 2.16], "N32": [-0.31, -2.05, -2.17], "N59": [1.72, -2.5, -0.03], "N49": [-1.74, 2.51, 0.0], "N58": [4.09, -0.83, -0.02], "N50": [-4.12, 0.85, -0.02], "N60": [-0.63, -4.2, -0.01], "N61": [0.62, 4.22, 0.0], "N100": [-0.06, -0.15, 4.26], "N4": [-0.05, 0.03, -4.36]}}}, "electrons": {"HSE06": {"oxide_edges_nearest_the_defect_in_the_clean_stack_eV": {"valence": -3.45, "conduction": 2.23}, "bader_charges": {"Ti56": 1.61, "Ti63": 1.69, "Ti55": 1.72, "Ti64": 1.71, "Ti85": 1.92, "Ti37": 1.97}, "their_changes_from_the_clean_stack": {"Ti56": -0.28, "Ti63": -0.26, "Ti55": -0.21, "Ti64": -0.24, "Ti85": -0.11, "Ti37": -0.07}, "spin_on_the_near_atoms_muB": 0.0, "shift_of_the_oxide's_bands_eV_by_distance_from_that_interface": {"4 Å": -0.02, "8 Å": -0.01, "11 Å": -0.01, "14 Å": -0.01, "17 Å": -0.01}}, "LAK": {"oxide_edges_nearest_the_defect_in_the_clean_stack_eV": {"valence": -2.76, "conduction": 2.04}, "bader_charges": {"Ti56": 1.59, "Ti63": 1.69, "Ti55": 1.76, "Ti64": 1.73, "Ti85": 1.94, "Ti37": 1.98}, "their_changes_from_the_clean_stack": {"Ti56": -0.32, "Ti63": -0.28, "Ti55": -0.2, "Ti64": -0.24, "Ti85": -0.1, "Ti37": -0.07}, "spin_on_the_near_atoms_muB": 0.0, "shift_of_the_oxide's_bands_eV_by_distance_from_that_interface": {"4 Å": -0.01, "8 Å": -0.01, "11 Å": -0.01, "14 Å": -0.01, "17 Å": -0.01}}, "r²SCAN": {"oxide_edges_nearest_the_defect_in_the_clean_stack_eV": {"valence": -2.65, "conduction": 1.93}, "bader_charges": {"Ti56": 1.57, "Ti63": 1.65, "Ti55": 1.68, "Ti64": 1.67, "Ti85": 1.87, "Ti37": 1.91}, "their_changes_from_the_clean_stack": {"Ti56": -0.28, "Ti63": -0.25, "Ti55": -0.21, "Ti64": -0.23, "Ti85": -0.1, "Ti37": -0.07}, "spin_on_the_near_atoms_muB": 0.0, "shift_of_the_oxide's_bands_eV_by_distance_from_that_interface": {"4 Å": -0.01, "8 Å": -0.01, "11 Å": -0.01, "14 Å": -0.01, "17 Å": -0.01}}, "PBEsol": {"oxide_edges_nearest_the_defect_in_the_clean_stack_eV": {"valence": -2.3, "conduction": 1.67}, "bader_charges": {"Ti56": 1.5, "Ti63": 1.57, "Ti55": 1.59, "Ti64": 1.58, "Ti85": 1.76, "Ti37": 1.8}, "their_changes_from_the_clean_stack": {"Ti56": -0.24, "Ti63": -0.22, "Ti55": -0.2, "Ti64": -0.21, "Ti85": -0.11, "Ti37": -0.08}, "spin_on_the_near_atoms_muB": 0.0, "shift_of_the_oxide's_bands_eV_by_distance_from_that_interface": {"4 Å": -0.01, "8 Å": -0.01, "11 Å": -0.01, "14 Å": -0.01, "17 Å": -0.01}}}, "run_times": ["search of the defect's forms with the learned potential PET-MAD (303 atoms): 148 s on 16 vCPUs (AMD EPYC).", "relaxation with r²SCAN, 2 runs (303 to 304 atoms): 142 to 321 s each on 16 vCPUs (AMD EPYC).", "single point with r²SCAN, 4 runs (303 to 304 atoms): 328 to 717 s each on 32 vCPUs (AMD EPYC).", "relaxations with a learned potential, and not DFT (303 atoms): 12 s on one shared H100.", "single point with HSE06, 2 runs (303 to 304 atoms): 545 to 740 s each on one H200.", "single point with LAK, 2 runs (303 to 304 atoms): 719 to 746 s each on 32 vCPUs (AMD EPYC).", "single point with PBEsol, 2 runs (303 to 304 atoms): 434 to 778 s each on 32 vCPUs (AMD EPYC, Intel Xeon)."]}